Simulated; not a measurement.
{"formula": "Ti8GeSi7", "space_group": "P-1", "property": "lattice thermal conductivity", "of": {"temperature_K": 300}, "method": {"name": "the phonons' Boltzmann equation with three-phonon, four-phonon and isotope scattering but none by electrons, and wave-like tunnelling between branches, on forces from r²SCAN", "program": "The DFT code, phono3py 4.13 and FourPhonon 1.3, with our own scripts for the force constants", "known_error": "In our test on six metals, against the lattice's part in published calculations that have the electrons' scattering, three came within 15% and three were about 2 to 4 times too high, and four carbides and nitrides that we checked for their high values were 4 to 9 times too high."}, "notes": ["The conductivity is the ordered model's. Scattering by disorder is left out, so the disordered alloy's may be several times lower, above all where it mixes unlike masses.", "The conductivity is a mean over directions, for the perfect lattice as it is at 0 K, whether or not that survives to this temperature.", "The force constants were fitted to the forces in 142 randomly displaced supercells, without the long-range forces of Born charges, which need a gap.", "In r²SCAN the crystal has no gap, or one of under 0.1 eV. Heat that electrons carry, which is most of a good metal's, is left out, and so is their scattering of phonons. In our test, InAs, InSb and black phosphorus, whose calculated gaps are under 0.1 eV, came within 13% of their measured conductivities. Cu, TiC and θ-TaN came within 15% of the lattice's part in published calculations that have that scattering, but W was 4 times as high. Al was about 2 to 3.5 times as high as published even without it. TiN, HfN, TaC and NbC, which were checked for their high values, were 4 to 9 times as high as published lattice parts.", "The strongest bonds set the cubic forces' share, which says little of a loosely held atom.", "The carriers' medians are weighted by the heat that each mode carries, and that of the free path needn't be the product of the other two. These medians follow whichever modes still carry the heat, so more scattering can raise them.", "Branches are counted from the lowest at each wavevector.", "The phonons' mesh has 125 wavevectors, and a listed mode's share of the heat is that of all its equivalent wavevectors together. The modes nearest Γ also stand for the longer waves that the mesh misses, so their shares, and those of the lowest frequencies, depend on the mesh.", "Tunnelling between branches is in the conductivity, and is left out of the shares of the heat and of the medians.", "The grains' walls are taken to scatter every phonon. The values by axis within one grain have the bulk crystal's tunnelling.", "This cell is nearly made up of copies of a smaller one, whose branches it folds together, so tunnelling's share isn't settled. In our test, on structures that a learned potential relaxed and with its forces, practically pure MgO, Si and AlN in cells of 16 to 64 atoms got 11 to 25% less conductivity than in their own cells, and up to 22% of it counted as tunnelling, against under 1%.", "An element's sites are numbered in the order in which the structure lists them.", "The heat capacity and the diffusivity too are the vibrations' alone.", "The supercells' electrons are smeared by 0.2 eV, which weakens any anomaly that comes from the Fermi surface.", "Wavevectors q are in the reciprocal axes of the conventional cell."], "values": {"conductivity_W_per_m_K": 16, "conductivity_by_axis_W_per_m_K": {"a": 16, "b": 15, "c": 16}, "principal_conductivities_W_per_m_K": [15, 16, 17], "isotopically_pure_conductivity_W_per_m_K": 17, "conductivity_in_100_nm_grains_W_per_m_K": 8.7, "conductivity_by_axis_within_one_100_nm_grain_W_per_m_K": {"a": 8.4, "b": 8.1, "c": 9.0}, "frequency_below_which_heat_is_carried_in_100_nm_grains_cm-1": {"50%": 119, "90%": 230}, "percent_of_heat_by_the_lowest_three_branches_in_100_nm_grains": 58, "lattice_thermal_diffusivity_mm2_per_s": 6.8, "isochoric_heat_capacity_MJ_per_m3_K": 2.36, "heat_carriers": {"median_free_path_nm": 80, "median_speed_km_per_s": 4.2, "median_lifetime_ps": 17, "percent_of_heat_capacity_that_carries_half_the_heat": 0.95}, "frequency_below_which_heat_is_carried_cm-1": {"50%": 84, "90%": 187}, "percent_of_heat_by_frequency_cm-1": {"0 to 50": 14, "50 to 75": 17, "75 to 100": 27, "100 to 125": 15, "125 to 150": 10, "150 to 175": 5, "175 to 200": 3, "200 to 225": 3, "225 to 250": 3, "over 250": 3}, "percent_of_heat_by_branch": {"1": 26, "2": 20, "3": 29, "4": 3, "5": 3, "6": 1, "7 to 96": 18}, "modes_that_carry_the_most_heat": [{"branch": 3, "at": "q = (1/5, 0, −1/5)", "equivalent_wavevectors": 2, "frequency_cm-1": 76, "speed_km_per_s": 7.7, "lifetime_ps": 30, "percent_of_heat": 2.9}, {"branch": 3, "at": "q = (1/5, −1/5, 0)", "equivalent_wavevectors": 2, "frequency_cm-1": 71, "speed_km_per_s": 6.6, "lifetime_ps": 40, "percent_of_heat": 2.8}, {"branch": 3, "at": "q = (0, 0, 1/5)", "equivalent_wavevectors": 2, "frequency_cm-1": 70, "speed_km_per_s": 7.5, "lifetime_ps": 33, "percent_of_heat": 2.8}, {"branch": 3, "at": "q = (1/5, 0, 0)", "equivalent_wavevectors": 2, "frequency_cm-1": 76, "speed_km_per_s": 7.7, "lifetime_ps": 29, "percent_of_heat": 2.7}, {"branch": 3, "at": "q = (0, 1/5, 0)", "equivalent_wavevectors": 2, "frequency_cm-1": 76, "speed_km_per_s": 7.6, "lifetime_ps": 29, "percent_of_heat": 2.7}, {"branch": 3, "at": "q = (0, 1/5, −1/5)", "equivalent_wavevectors": 2, "frequency_cm-1": 76, "speed_km_per_s": 7.6, "lifetime_ps": 29, "percent_of_heat": 2.7}, {"branch": 1, "at": "q = (0, 1/5, 0)", "equivalent_wavevectors": 2, "frequency_cm-1": 40, "speed_km_per_s": 4.2, "lifetime_ps": 65, "percent_of_heat": 1.8}, {"branch": 1, "at": "q = (0, 1/5, −1/5)", "equivalent_wavevectors": 2, "frequency_cm-1": 40, "speed_km_per_s": 4.2, "lifetime_ps": 62, "percent_of_heat": 1.7}], "heat_capacity_weighted_anharmonic_linewidth_percent_of_frequency": 0.4, "cubic_forces_at_classical_thermal_displacements_percent_of_harmonic": 13, "four_phonon_percent_of_heat_carrying_phonons_scattering": 1, "tunnelling_percent_of_conductivity": null}, "structure": {"cell": {"a": 8.227, "b": 8.233, "c": 8.837, "alpha": 110.16, "beta": 110.12, "gamma": 105.11}, "sites": [["Ti", "2i", 0.0361, 0.2114, 0.3754], ["Ti", "2i", 0.0871, 0.405, 0.1279], ["Ti", "2i", 0.1625, 0.8411, 0.3771], ["Ti", "2i", 0.2143, 0.0393, 0.1246], ["Ti", "2i", 0.2862, 0.4585, 0.872], ["Ti", "2i", 0.3359, 0.6592, 0.6243], ["Ti", "2i", 0.4129, 0.0894, 0.8751], ["Ti", "2i", 0.4608, 0.2888, 0.6227], ["Ge", "2i", 0.2594, 0.7118, 0.1248], ["Si", "2i", 0.0121, 0.4679, 0.625], ["Si", "2i", 0.0934, 0.1368, 0.8748], ["Si", "2i", 0.1565, 0.112, 0.625], ["Si", "2i", 0.2382, 0.7831, 0.8725], ["Si", "2i", 0.344, 0.3869, 0.3751], ["Si", "2i", 0.4068, 0.3622, 0.1249], ["Si", "2i", 0.49, 0.0353, 0.3773]], "relaxed_in": "r²SCAN", "starting_structure": "an ordered model of a disordered alloy, made by putting other elements into a structure from the Materials Project or the Crystallography Open Database and relaxing it with the learned potential PET-OMat"}, "ground_state": {"method": "r²SCAN", "program": "dft", "energy_above_hull_meV_per_atom": 8, "magnetic_order": "none"}, "notes_on_the_results": {"notes": ["The direction of the lowest principal value lies 21° from b.", "The conductivity would be 2% higher without four-phonon scattering, and unchanged in the relaxation-time approximation.", "Our own correction for the longest sound waves, which phono3py's mesh samples poorly, gives 18% of the conductivity.", "Tunnelling isn't calculated again for the mean values without four-phonon scattering, with one isotope of each element and in grains, but is held at 0.47 W/(m K).", "By the fitted force constants, the lowest optical mode at Γ is 139 cm⁻¹, with 59% of its kinetic energy on Ge and 36% on Ti (11% on Ti8); and the lowest mode of the waves that double the cell, at q = (0, 1/2, 1/2), is 92 cm⁻¹, with 51% of its kinetic energy on Ti (14% on Ti3 and 13% on Ti5), 26% on Ge and 23% on Si.", "A separate calculation of its harmonic spectrum, by frozen waves, found no imaginary mode at its own wavevectors."]}, "run_times": {"this_property": ["Drawing of randomly displaced supercells: 7 s on 4 vCPUs (Intel Xeon).", "r²SCAN single point, 146 runs: from 41 s (96 atoms, 12 k-points) to 3.4 min (160 atoms, 24 k-points) on 16 vCPUs, summing to 4.2 h.", "phono3py and FourPhonon, phonon Boltzmann transport with three-phonon scattering and randomly sampled four-phonon processes, after a fit of force constants to given forces (32 atoms, 125 three-phonon q-points): 31 min on 32 vCPUs (AMD EPYC).", "Together these used 83 vCPU-hours."]}}